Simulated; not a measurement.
{"formula": "Cu2GaAlTe4", "space_group": "I-4", "property": "point defect", "of": {"defect": "N on Te's site"}, "method": {"name": "DD-RSH-CAM supercell at one k-point, with the atoms held where r²SCAN+rVV10 left them after a search in PBEsol, and corrected for its size", "program": "VASP 6.6.1, with our DFT code for the band gap and the permittivities, and pydefect 0.10.1 for the correction", "known_error": "Four deep acceptors' levels were 0.4 to 1.2 eV deeper than measured."}, "notes": ["Charges from +1 to −1 were calculated, in a supercell of 48 atoms whose images lie 11.2 Å apart. There, at one mean-value k-point, away from Γ, VASP relaxed six defect structures with PBEsol, and then, with r²SCAN+rVV10, the best at each charge that the defect held. A relaxation stops, often at its first step in the second functional, once it is predicted to gain under 4 meV more in the first or 8 meV in the second, and that gain is counted. One that runs out of steps may have up to 50 meV left. The size correction (after Kumagai and Oba) uses a static permittivity of 11.4 to 12.0 by axis.", "Only the nearest neighbours are listed, so longer bonds may be left out.", "A shallow level's depth isn't the hybrid's own, since the model takes its mass and permittivity from the study in r²SCAN.", "The remaining notes are on the crystal's structure and ground state.", "r²SCAN+rVV10 puts Cu's and Ag's filled d levels too high, so such a compound's gap is typically 0.6 to 1.1 eV too narrow, and can close.", "With spin–orbit coupling a gap in r²SCAN+rVV10 is usually too narrow, so it needn't be nearer the real one than the gap without."], "caution": "Some of these results are doubtful; see the notes after them.", "structure": {"cell": {"a": 6.009, "c": 11.95}, "sites": [["Cu", "2a", 0, 0, 0], ["Cu", "2c", 0, 0.5, 0.25], ["Ga", "2b", 0, 0, 0.5], ["Al", "2d", 0, 0.5, 0.75], ["Te", "8g", 0.2395, 0.2497, 0.1253]], "relaxed_in": "r²SCAN+rVV10", "starting_structure": "a calculated one from the Open Quantum Materials Database"}, "values": {"host_band_gap_eV": 1.9, "stable_charges": [0, -1], "transition_levels": [{"charges": "0/-1", "above_valence_band_eV": 0.04, "below_conduction_band_eV": 1.86, "kind": "shallow acceptor"}]}, "ground_state": {"method": "r²SCAN+rVV10", "program": "our DFT code", "energy_above_hull_meV_per_atom": 1, "magnetic_order": "none"}, "notes_on_the_results": {"notes": ["VASP then ran DD-RSH-CAM on two of the defect's structures and on the perfect cell, with the atoms held. Those are the states that were stable in r²SCAN or might become so, and the hybrid hasn't tested any other charge. The valence-band top is the perfect cell's highest level, moved by r²SCAN's step from its k-point to the true top, and the gap of 1.9 eV is DD-RSH-CAM's by our DFT code. These values leave out spin–orbit coupling, which narrows the ground state's gap by 0.16 eV. DD-RSH-CAM's share of exact exchange falls from 100% at short range to 10% at long range, which is the inverse of the crystal's electronic permittivity, and is half way between at 0.4 Å. In our tests DD-RSH-CAM gives Cu₂O its measured gap, but makes those of CuCl, CuBr and CuI 0.5 to 0.8 eV too wide.", "As the Fermi level rises through the gap, the defect's charge goes from 0 to −1. (0/−1) is shallow: no deeper state of its hole was found, and a hydrogen-like model with a calculated band mass of 0.38 free-electron masses binds it by roughly 0.038 eV. No positive state was found to be stable in the gap.", "Counting from the valence-band top, the study from r²SCAN+rVV10's energies, in HSE06's gap of 1.6 eV, has (0/−1) shallow, about 0.038 eV from the valence-band top by a hydrogen-like model.", "At a charge of −1, it has 1 Al at 1.85 Å, 1 Ga at 1.94 Å and 2 Cu at 1.98 Å, where Te had 2 Cu at 2.56 Å, 1 Al at 2.63 Å and 1 Ga at 2.64 Å, and lies 0.3 Å off the site, and 2 Cu atoms have moved 0.8 Å towards the defect's site.", "In DD-RSH-CAM some of the charge is in a band at a charge of 0, so that state is left out.", "At a charge of −1, DD-RSH-CAM leaves a force of 1.0 eV/Å, net of any in the perfect cell, on an atom, so that state might gain up to some tenths of an eV by relaxing.", "These further numbers aren't settled. A state at a charge of 0 isn't counted, since some of the charge is in a band. If it is counted, then by DD-RSH-CAM's own states, at 0 and −1, (0/−1) lies 0.04 eV above the valence-band top. The energy of so spread a hole depends on the cell. At its one k-point, the perfect crystal's highest filled level lies 0.17 eV below the valence-band top, and the hole gains up to 0.17 eV by exchange with itself."]}, "run_times": {"this_property": ["Our DFT code, r²SCAN DFPT permittivity and Born charges with their ground state (8 atoms, 5×5×5 k-mesh, 8×8×8 k-mesh for the density and further k-points of its own for the field's response): 97 s on 16 vCPUs (Intel Xeon).", "Our DFT code, RPA@r²SCAN dielectric matrix at one q-point with its ground state (8 atoms, 4 k-points, 900 empty bands, 150 eV screening cutoff): 25 s on 16 vCPUs (AMD EPYC).", "Our DFT code, DD-RSH-CAM single point (8 atoms, 75 k-points): 68 s on 16 vCPUs (AMD EPYC).", "Our DFT code, DD-RSH-CAM's screened stand-in single point with band energies (8 atoms, 75 k-points, bands at 4 k-points): 2.5 min on 16 vCPUs (AMD EPYC).", "Our DFT code, r²SCAN single point, 2 runs (8 atoms): 13 s (4×4×4 k-mesh) and 22 s (200 k-points) on 4 vCPUs.", "Our DFT code, r²SCAN single point with band energies, 3 runs (8 atoms): from 12 s (5×5×5 k-mesh, bands at 4 k-points) to 27 s (4×4×4 k-mesh, bands at 62 k-points) on 4 vCPUs (AMD EPYC), summing to 55 s.", "Our DFT code, HSE06 single point with band energies (8 atoms, 75 k-points, bands at 4 k-points): 96 s on 16 vCPUs (AMD EPYC).", "Our DFT code, r²SCAN DFPT Γ-point phonons, permittivity and Born charges with their ground state (8 atoms, 5×5×5 k-mesh, 8×8×8 k-mesh for the density and further k-points of its own for the field's response): 89 s on 16 vCPUs (AMD EPYC).", "pydefect, finite-size charge corrections, 6 runs: 2 to 3 s each on 4 vCPUs, summing to 14 s.", "Its runs, timed or not, include those on the perfect crystal, and the semilocal search for the defect's structures."]}}